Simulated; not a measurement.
{"title": "H* + H* → H₂(g), at two neighbouring top atoms (In–H and In–H) on H-covered InN(0001)", "sort": "recombinative desorption", "process": "epitaxy on InN from the vapour, or its doping, pretreatment or contamination", "equation": "H* + H* → H₂(g)", "surface": "H-covered InN(0001): the face that ends in In. Three top atoms in four bear H. The site is two neighbouring top atoms (In and In), which each bear H. In the equation, * marks a group on the surface.", "series": [{"series": "recombinative desorption, as the crystal changes (reaction: H* + H* → H₂(g); face: (0001); cover of the other sites: H; site: two neighbouring top atoms)", "what_changes": "the crystal", "here": "InN, at two neighbouring top atoms (In–H and In–H), with one top atom in four uncovered"}, {"series": "recombinative desorption, as the reaction changes (crystal: InN; face: (0001); cover of the other sites: H; site: two neighbouring top atoms)", "what_changes": "the reaction", "here": "H* + H* → H₂(g), at two neighbouring top atoms (In–H and In–H), with one top atom in four uncovered"}, {"series": "recombinative desorption, as the face changes (reaction: H* + H* → H₂(g); crystal: InN; cover of the other sites: H)", "what_changes": "the face", "here": "(0001), at two neighbouring top atoms (In–H and In–H), with one top atom in four uncovered"}], "method": {"slab": "The slab has 8 atomic layers, and was built at the bulk's r²SCAN+rVV10 lattice constants. Its lowest two layers are held, as is the underside's ending of H on three dangling bonds in four and BF₃ on the fourth. The top's reconstruction and cover were chosen, and weren't tested against others. For this record DFT relaxed all but the 45 held atoms of the slab's 126 (In₄₈B₃N₄₈H₁₈F₉), in a periodic cell of 12.25 by 12.25 Å at 120° (1.30 nm²) that is 27.5 Å high.", "dft": "Plane-wave PAW DFT in our DFT code, with a cutoff of 570 eV (around which the plane waves fade out), a 2×2 mesh of k-points shifted from Γ by 0.5 and 0.5 of a step, Gaussian smearing of 0.02 eV and a dipole correction. Each gas is one molecule in a box, at the same cutoff. Structures were converged on r²SCAN+rVV10's own forces, to 0.03 eV/Å unless a doubt says otherwise, by our optimiser, in which a learned potential only chooses the next point. Each energy is then a single point with a search for lower electronic states, magnetic ones included. The values in HSE06-D3(BJ), rev-vdW-DF2 and RPBE are such single points on r²SCAN+rVV10's structures, and not those methods' own minima or saddles. RPBE has no dispersion term, so can put a state that dispersion binds, as it does a large adsorbed molecule, far too high. The values on a finer k-mesh are single points on the same structures.", "search": "Paths were searched with the potential PET-MAD (PET-MAD-S 1.6, learned from r²SCAN without spin), with D3(BJ) added. From 1 choice of reacting atoms it relaxed 95 poses with the bonds half made, tried to climb from 1 of them to saddles, and drove the bonds from 10 other starts, and found 11 paths, repeats included. One of the lowest paths was then tried in DFT. Each saddle has a negative curvature in DFT, and was followed down on both sides. A lower path, or another reaction altogether, may exist.", "zero_point_terms": "They are harmonic, from the vibrations of 9 atoms at and around the reacting bonds, with all the others held. Each is for r²SCAN+rVV10's own states, and needn't suit a method whose value is between others.", "warnings": "The optimiser's points go through the program's interface for dynamics, which can warn of a trajectory's energy whenever the search jumps to an unrelated structure. A real change of electronic state at a given structure shows against its single point, and is then listed as a doubt."}, "known_errors": ["This sort of step missed our check against measurements. Against 6 measured barriers to the desorption of H₂ from Si, Ge and diamond, and of HCl and HBr from Ge, with zero-point terms added and the lowest of our mechanisms for each, r²SCAN+rVV10 was off by 0.33 eV on average (15% of their mean size), and too high in 4. On the same structures the error was 0.34 eV (15%) in HSE06-D3(BJ), 0.43 eV (19%) in rev-vdW-DF2, 0.49 eV (21%) in RPBE. Of 8 differences over 0.3 eV between those cases, r²SCAN+rVV10 had the right sign in 8, and was off by 0.63 eV (39%) on average. Most of the references rest on desorption peaks with an assumed prefactor, and are uncertain by about 15%. The largest misses, on diamond, are each for one mechanism. ", "In 94 random steps of this kind, a second search with two to four times the tries found a path more than 0.1 eV lower, or one with no barrier, in 6, where barriers averaged 1.0 eV. Six slower ones hadn't ended, and neither search can find a mechanism that wasn't among its routes.", "On our structures, mostly of non-metals, VASP's single points repeated 133 of r²SCAN+rVV10's barriers to 0.008 eV on average (1% of their mean size), and 159 reaction energies to 0.012 eV (1%). A finer k-mesh moved such values by under 0.01 eV on average (under 1%), and by 0.17 eV at most.", "Energies are electronic ones, extrapolated to no smearing, with no zero-point, thermal or entropy terms and no spin–orbit coupling. They hold for this slab and coverage, and the slab's size wasn't varied for this case."], "doubts": ["Some of these results are doubtful; see the notes after them."], "reacting_bonds": {"site_and_mechanism": "the two groups join and leave", "bonds_to_form": ["H125–H126"], "bonds_to_break": ["In6–H125", "In3–H126"]}, "outcome": "One saddle was found on the path.", "values": [{"quantity": "barrier", "definition": "The energy of the saddle less that of the surface before the step.", "eV": {"r²SCAN+rVV10": 1.25, "HSE06-D3(BJ)": 1.44, "rev-vdW-DF2": 1.05, "RPBE": 1.12, "r²SCAN+rVV10 on a finer k-mesh": 1.21}, "agreement": "The slab's 3 methods with dispersion span 0.39 eV, or 31% of r²SCAN+rVV10's value.", "zero_point_term_to_add_eV": {"r²SCAN+rVV10": -0.06}}, {"quantity": "reverse barrier", "definition": "The energy of the saddle less that of the path's end.", "eV": {"r²SCAN+rVV10": 0.61, "HSE06-D3(BJ)": 0.67, "rev-vdW-DF2": 0.63, "RPBE": 0.65, "r²SCAN+rVV10 on a finer k-mesh": 0.57}, "agreement": "The slab's 3 methods with dispersion span 0.06 eV, or 10% of r²SCAN+rVV10's value.", "zero_point_term_to_add_eV": {"r²SCAN+rVV10": -0.08}}, {"quantity": "reaction energy", "definition": "The energy of the products apart less that of the surface before the step. It's negative where the step releases energy. The surface after is the lowest of 2 relaxed forms.", "eV": {"r²SCAN+rVV10": 0.79, "HSE06-D3(BJ)": 0.94, "rev-vdW-DF2": 0.46, "RPBE": 0.39, "r²SCAN+rVV10 on a finer k-mesh": 0.8}, "agreement": "The slab's 3 methods with dispersion agree on the sign, and span 0.48 eV, or 61% of r²SCAN+rVV10's value. RPBE, without dispersion, has the same sign as r²SCAN+rVV10.", "zero_point_term_to_add_eV": {"r²SCAN+rVV10": -0.07}}, {"quantity": "reaction energy before anything leaves", "definition": "The energy of the path's end less that of the surface before the step.", "eV": {"r²SCAN+rVV10": 0.65, "HSE06-D3(BJ)": 0.77, "rev-vdW-DF2": 0.42, "RPBE": 0.47, "r²SCAN+rVV10 on a finer k-mesh": 0.64}, "agreement": "The slab's 3 methods with dispersion agree on the sign, and span 0.35 eV, or 54% of r²SCAN+rVV10's value. RPBE, without dispersion, has the same sign as r²SCAN+rVV10.", "zero_point_term_to_add_eV": {"r²SCAN+rVV10": 0.01}}, {"quantity": "desorption energy of what leaves", "definition": "The energy of the products apart less that of the path's end. It includes the surface's relaxation afterwards, and no barrier to it was searched for.", "eV": {"r²SCAN+rVV10": 0.14, "HSE06-D3(BJ)": 0.17, "rev-vdW-DF2": 0.04, "RPBE": -0.08, "r²SCAN+rVV10 on a finer k-mesh": 0.16}, "agreement": "The slab's 3 methods with dispersion agree on the sign, and span 0.13 eV, or 93% of r²SCAN+rVV10's value. RPBE, without dispersion, has the opposite sign to r²SCAN+rVV10.", "zero_point_term_to_add_eV": {"r²SCAN+rVV10": -0.09}}], "rate_constants": {"about": "log₁₀ of rates in s⁻¹ over one saddle at one site, by harmonic transition-state theory. Each takes its method's energies, and r²SCAN+rVV10's quantum vibrations of the atoms that the zero-point terms cover, with those under 50 cm⁻¹ raised to that. The spread is that of the methods with dispersion. It isn't the whole error, since tunnelling, other paths, anharmonic motion and the other atoms' entropy are left out. None is given where a barrier is too low for the theory, or from a molecule that the method binds by under 3kT. They haven't been checked against measurements, and aren't rates of growth or etching.", "tables": [{"of": "From the surface before the step over the saddle.", "rates": [{"celsius": 400, "log10_per_second": {"r²SCAN+rVV10": 4.1, "HSE06-D3(BJ)": 2.7, "rev-vdW-DF2": 5.6, "RPBE": 5.1}, "spread_in_decades": 2.9}, {"celsius": 550, "log10_per_second": {"r²SCAN+rVV10": 5.7, "HSE06-D3(BJ)": 4.6, "rev-vdW-DF2": 7.0, "RPBE": 6.6}, "spread_in_decades": 2.4}, {"celsius": 700, "log10_per_second": {"r²SCAN+rVV10": 6.9, "HSE06-D3(BJ)": 5.9, "rev-vdW-DF2": 7.9, "RPBE": 7.6}, "spread_in_decades": 2.0}]}]}, "notes": ["In HSE06-D3(BJ) the total moment of the path's end doesn't fit the number of electrons, since levels are partly filled over the k-points. A state with a gap may lie lower in that method.", "r²SCAN+rVV10 on a finer k-mesh's values are less sure, since the program warned of the path's end (changed spin)."], "states": {"about": "All of these are r²SCAN+rVV10's, unless a key names another method. An atom's number is its place in the cell, and a bonded neighbour is any atom within about 1.3 times the sum of the covalent radii, which at a saddle can be a mere contact. Energies count from the surface before the step, with any arriving gas far away. An imaginary wavenumber is from DFT's curvature along a direction that the optimiser's model gave, so its size is a lower limit. Stiff vibrations are the harmonic ones above 1300 cm⁻¹, of the atoms around the reacting bonds alone. Atoms' moments are Hirshfeld's. A slab's gap and edges are those of the whole thin slab at its k-points, surface states and underside included, so they aren't the material's own. Those points omit Γ, so they can overstate even the slab's gap, and serve only to compare states. Where a molecule has no bound empty level, its LUMO is a state of its box. The dipole is the whole cell's, and is positive where its positive end is on top.", "in_order": [{"state": "the surface before the step", "is": "a minimum", "energy_eV": 0.0, "lengths_Å": {"H125–H126": 3.58, "In6–H125": 1.73, "In3–H126": 1.73}, "stiff_vibrations_per_cm": [1774, 1781], "bonded_neighbours_Å": {"In3": "H126 1.73, N17 2.18, N15 2.20, N13 2.20", "In6": "H125 1.73, N17 2.18, N16 2.20, N20 2.20", "H125": "In6 1.73", "H126": "In3 1.73"}, "bader_charges_e": {"In3": 1.39, "In6": 1.39, "H125": -0.34, "H126": -0.34}, "gap_eV": {"r²SCAN+rVV10": 1.37, "HSE06-D3(BJ)": 1.99}, "band_edges_from_the_vacuum_eV": {"r²SCAN+rVV10": {"highest_filled": -6.63, "lowest_empty": -5.27}, "HSE06-D3(BJ)": {"highest_filled": -7.07, "lowest_empty": -5.08}}, "dipole_e_Å": 0.76}, {"state": "the path's start", "is": "a minimum", "energy_eV": 0.0, "lengths_Å": {"H125–H126": 3.58, "In6–H125": 1.73, "In3–H126": 1.73}}, {"state": "the saddle", "is": "a saddle", "energy_eV": 1.25, "lengths_Å": {"H125–H126": 0.93, "In6–H125": 2.07, "In3–H126": 2.02}, "angles_deg": {"In6–H125–H126": 136, "In3–H126–H125": 121}, "imaginary_wavenumber_per_cm": 489, "stiff_vibrations_per_cm": [1390], "bonded_neighbours_Å": {"In3": "H126 2.02, N17 2.16, N15 2.17, N13 2.18", "In6": "H125 2.07, N20 2.21, N17 2.23, N16 2.23", "H125": "H126 0.93, In6 2.07", "H126": "H125 0.93, In3 2.02"}, "bader_charges_e": {"In3": 1.33, "In6": 1.11, "H125": -0.08, "H126": -0.18}, "gap_eV": {"r²SCAN+rVV10": 0.1, "HSE06-D3(BJ)": 0.29}, "dipole_e_Å": 0.94}, {"state": "the path's end", "is": "a minimum", "energy_eV": 0.65, "lengths_Å": {"H125–H126": 0.75, "In6–H125": 4.09, "In3–H126": 2.71}, "stiff_vibrations_per_cm": [4279], "bonded_neighbours_Å": {"In3": "N17 2.10, N13 2.11, N15 2.11", "In6": "N16 2.20, N20 2.20, N17 2.21", "H125": "H126 0.75", "H126": "H125 0.75"}, "bader_charges_e": {"In3": 1.48, "In6": 1.06, "H125": -0.01, "H126": 0.01}, "moments_muB": {"cell": -1.0, "In6": -0.47}, "gap_eV": {"r²SCAN+rVV10": 0.0, "HSE06-D3(BJ)": 0.0}, "dipole_e_Å": 1.23}, {"state": "the surface after the step", "is": "a minimum", "bonded_neighbours_Å": {"In3": "N13 2.12, N17 2.13, N15 2.13", "In6": "N16 2.12, N17 2.12, N20 2.12"}, "bader_charges_e": {"In3": 1.33, "In6": 1.34}, "gap_eV": {"r²SCAN+rVV10": 0.42, "HSE06-D3(BJ)": 0.52}, "band_edges_from_the_vacuum_eV": {"r²SCAN+rVV10": {"highest_filled": -4.63, "lowest_empty": -4.22}, "HSE06-D3(BJ)": {"highest_filled": -4.52, "lowest_empty": -4.0}}, "dipole_e_Å": 1.24}, {"state": "the leaving gas", "is": "a molecule of H₂", "lengths_Å": {"H125–H126": 0.74}, "stiff_vibrations_per_cm": [4430], "bonded_neighbours_Å": {"H125": "H126 0.74", "H126": "H125 0.74"}, "bader_charges_e": {"H125": 0.0, "H126": 0.0}, "homo_lumo_gap_eV": {"r²SCAN+rVV10": 10.91, "HSE06-D3(BJ)": 11.49}}]}, "structures": {"about": "Positions in Å of the reacting groups and the atoms that hold them, with the vacuum along +z. The slab is periodic in its plane, so two bonded atoms may be printed a cell apart. The minima and saddles are r²SCAN+rVV10's.", "the path's start": "In3 1.03 1.79 17.41; In6 4.06 3.54 17.41; N13 2.00 0.00 16.56; N15 -1.00 1.74 16.56; N16 5.13 1.80 16.56; N17 2.04 3.54 16.58; N20 5.13 5.27 16.56; H125 4.11 3.53 19.13; H126 1.01 1.75 19.13", "the saddle": "In3 1.04 1.81 17.27; In6 4.04 3.53 17.47; N13 2.01 -0.01 16.56; N15 -1.02 1.74 16.59; N16 5.14 1.81 16.57; N17 2.04 3.56 16.49; N20 5.12 5.26 16.60; H125 2.89 2.63 18.93; H126 2.07 2.18 18.96", "the path's end": "In3 1.03 1.78 16.92; In6 4.09 3.53 17.40; N13 2.03 -0.04 16.56; N15 -1.04 1.74 16.56; N16 5.15 1.79 16.57; N17 2.05 3.59 16.56; N20 5.14 5.28 16.58; H125 1.03 1.94 19.61; H126 0.59 1.33 19.56"}, "notes_on_the_results": {"doubts": ["In the path's end the total moment doesn't fit the number of electrons, since levels are partly filled. That is no true spin state of one reacting site.", "The program warned of the electronic state or energy of the path's end (changed spin)."]}, "run_times": ["relaxations with the learned potential PET-MAD and D3(BJ) (126 atoms): 32 s on 8 vCPUs (Intel Xeon).", "search for the step's paths with the learned potential PET-MAD and D3(BJ) (126 atoms): 749 s on 16 vCPUs (AMD EPYC).", "r²SCAN+rVV10 relaxation in our DFT code, with the learned potential PET-MAD choosing the steps, 5 runs (124 to 126 atoms): 118 to 1,038 s each on 16 vCPUs (AMD EPYC, AMD EPYC 9755).", "r²SCAN+rVV10 single point in our DFT code, with a search for lower electronic states, 8 runs (124 to 126 atoms): 410 to 3,390 s each on 16 vCPUs (AMD EPYC, Intel Xeon, Intel Xeon 6975P-C).", "r²SCAN+rVV10 search for saddles and their ends in our DFT code, with the learned potential PET-MAD choosing the steps (126 atoms): 4,794 s on 16 vCPUs (AMD EPYC).", "r²SCAN+rVV10 relaxation of a molecule in our DFT code, with the learned potential PET-MAD choosing the steps (2 atoms): 25 s on 8 vCPUs (Intel Xeon).", "r²SCAN+rVV10 single point of a molecule in our DFT code, with a search for lower electronic states, 2 runs (2 atoms): 20 to 25 s each on 8 vCPUs (AMD EPYC, AMD EPYC 9755).", "rev-vdW-DF2 single point of a molecule in our DFT code, with a search for lower electronic states (2 atoms): 17 s on 8 vCPUs (AMD EPYC 9755).", "RPBE single point of a molecule in our DFT code, with a search for lower electronic states (2 atoms): 9 s on 8 vCPUs (AMD EPYC 9755).", "HSE06-D3(BJ) single point of a molecule in our DFT code, with a search for lower electronic states (2 atoms): 12 s on 8 vCPUs (AMD EPYC 9755).", "rev-vdW-DF2 single point in our DFT code, with a search for lower electronic states (126 atoms): 184 s on 16 vCPUs (Intel Xeon).", "RPBE single point in our DFT code, with a search for lower electronic states (126 atoms): 194 s on 16 vCPUs (Intel Xeon).", "HSE06-D3(BJ) single point in our DFT code, with a search for lower electronic states (126 atoms): 1,958 s on 16 vCPUs (Intel Xeon).", "r²SCAN+rVV10 single point in our DFT code, with a search for lower electronic states (126 atoms): 380 s on 32 vCPUs (AMD EPYC).", "rev-vdW-DF2 single points on 3 structures in our DFT code, with a search for lower electronic states (126 atoms): 842 s on 16 vCPUs (Intel Xeon 6975P-C).", "RPBE single points on 3 structures in our DFT code, with a search for lower electronic states (126 atoms): 653 s on 16 vCPUs (AMD EPYC).", "HSE06-D3(BJ) single points on 3 structures in our DFT code, with a search for lower electronic states (126 atoms): 175 s on one H100.", "r²SCAN+rVV10 single points on 3 structures in our DFT code, with a search for lower electronic states (126 atoms): 5,034 s on 60 vCPUs (Intel Xeon).", "r²SCAN+rVV10 force constants by finite differences in our DFT code, 4 runs (124 to 126 atoms): 814 to 9,718 s each on 16 vCPUs (AMD EPYC, Intel Xeon).", "r²SCAN+rVV10 force constants by finite differences in our DFT code (2 atoms): 48 s on 8 vCPUs (AMD EPYC 9755)."]}